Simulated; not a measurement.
{"material": "Cu(001) on Si-ended W₅Si₃(110) (W₅Si₃ structure)", "family": "metal films on silicides and a germanide", "design": {"metal": "Cu(001)", "substrate": "W5Si3(110):Si"}, "interface": "Cu(001) on Si-ended W₅Si₃(110) (W₅Si₃ structure)", "metal_structure": "fcc", "model": "A clean film on a clean face, at 0 K. It is strained to a common cell with at least six of its atoms to a layer, and never to a smaller one or a multiple of that, even where the two lattices match, so it usually meets the face at many different sites. The work of adhesion is the work to part them, or twice the metal's surface energy if that is less. The contact angle follows from it by the Young–Dupré equation.", "method": "r²SCAN+rVV10 with PAW at 450 eV, in the DFT code. The learned potential PET-MAD searched for the face's reconstruction and the film's placing, and DFT relaxed the lowest that it found, with the ceramic's lower half held and the film's outer layers rigid. There is no dipole correction. Each material's crystal and surface energy, and an insulator's band edges, were calculated once beforehand, and aren't among this design's timed runs.", "check_against_measurements": {"summary": "No measurement of wetting was found for these crystals, so the values are unchecked. On insulating oxides and halides, the same method's changes were 0.73 J/m² off, against 0.84 for predicting none.", "properties": {}}, "warnings": ["This face's ending names its highest atoms, or an ionic crystal's highest cation, which needn't make up its whole outer plane."], "caution": "Some of these results are doubtful; see the notes after them.", "work_of_adhesion_J_per_m2": 3.15, "work_to_part_J_per_m2": 3.15, "work_to_part_before_sides_relax_J_per_m2": 3.58, "work_to_part_by_PET_MAD_J_per_m2": 2.41, "contact_angle_degrees": 56, "metal_surface_energy_J_per_m2": 2.02, "ceramic_surface_energy_mean_of_both_faces_J_per_m2": 2.75, "first_layer_above_highest_ceramic_atom_angstrom": 1.39, "first_layer_to_nearest_ceramic_atom": {"Cu–W": {"least_angstrom": 2.63, "mean_angstrom": 3.03}, "Cu–Si": {"least_angstrom": 2.27, "mean_angstrom": 2.45}}, "in_the_top_angstrom_of_a_cell_of_the_bare_face": "3 Si", "area_angstrom2": 100.4, "film_principal_strains": [0.0111, -0.0209], "angle_as_laid_between_film_shortest_in_plane_bond_and_face_shortest_repeat_degrees": 0.0, "k_mesh": [5, 2, 1], "crystals": ["W₅Si₃ is indexed in I4/mcm, with a = 9.601 Å, c = 4.930 Å, as DFT relaxed it. It started from the Materials Project's entry mp-31219, which PET-MAD relaxed first."], "structure_relaxed_by_PET_MAD": {"cell_angstrom": [[1.683, 4.634, 0.0], [-19.984, 4.634, 0.0], [0.0, 0.0, 30.67]], "elements": ["W", "W", "W", "W", "W", "W", "Si", "Si", "Si", "W", "W", "W", "W", "W", "W", "Si", "Si", "Si", "Si", "Si", "Si", "W", "W", "W", "W", "W", "W", "W", "W", "W", "W", "W", "W", "Si", "Si", "Si", "W", "W", "W", "W", "W", "W", "Si", "Si", "Si", "Si", "Si", "Si", "W", "W", "W", "W", "W", "W", "Si", "Si", "Si", "W", "W", "W", "W", "W", "W", "Si", "Si", "Si", "Si", "Si", "Si", "W", "W", "W", "W", "W", "W", "W", "W", "W", "W", "W", "W", "Si", "Si", "Si", "W", "W", "W", "W", "W", "W", "Si", "Si", "Si", "Si", "Si", "Si", "Cu", "Cu", "Cu", "Cu", "Cu", "Cu", "Cu", "Cu", "Cu", "Cu", "Cu", "Cu", "Cu", "Cu", "Cu", "Cu", "Cu", "Cu", "Cu", "Cu", "Cu", "Cu", "Cu", "Cu", "Cu", "Cu", "Cu", "Cu", "Cu", "Cu", "Cu", "Cu", "Cu", "Cu", "Cu", "Cu", "Cu", "Cu", "Cu", "Cu", "Cu", "Cu", "Cu", "Cu", "Cu", "Cu", "Cu", "Cu", "Cu", "Cu", "Cu", "Cu", "Cu", "Cu", "Cu", "Cu", "Cu", "Cu", "Cu", "Cu", "Cu", "Cu", "Cu", "Cu"], "positions_angstrom": [[-3.563, 3.916, 5.769], [-10.785, 3.916, 5.769], [-16.325, 8.55, 5.769], [-1.138, 3.035, 5.77], [-8.361, 3.035, 5.77], [-13.9, 7.67, 5.77], [-3.191, 1.157, 5.5], [-8.73, 5.792, 5.5], [-15.953, 5.792, 5.5], [-0.924, 0.335, 6.568], [-6.464, 4.969, 6.568], [-13.686, 4.969, 6.568], [-5.456, 1.98, 6.569], [-10.995, 6.614, 6.569], [-18.218, 6.614, 6.569], [-4.51, 4.259, 7.984], [-11.732, 4.259, 7.984], [-17.272, 8.893, 7.984], [-0.186, 2.692, 7.984], [-7.409, 2.692, 7.984], [-12.948, 7.326, 7.984], [-2.771, 2.309, 7.965], [-8.311, 6.944, 7.965], [-15.533, 6.944, 7.965], [-1.925, 4.643, 7.967], [-9.147, 4.643, 7.967], [-16.37, 4.643, 7.967], [-5.428, 1.971, 9.3], [-10.968, 6.605, 9.3], [-18.19, 6.605, 9.3], [-0.952, 0.346, 9.299], [-6.492, 4.98, 9.299], [-13.714, 4.98, 9.299], [-3.19, 1.16, 10.248], [-8.729, 5.794, 10.248], [-15.952, 5.794, 10.248], [-1.062, 3.008, 10.334], [-8.284, 3.008, 10.334], [-13.824, 7.643, 10.334], [-3.636, 3.943, 10.335], [-10.859, 3.943, 10.335], [-16.398, 8.577, 10.335], [1.262, 3.476, 11.352], [-5.96, 3.476, 11.352], [-13.183, 3.476, 11.352], [0.421, 1.159, 11.352], [-5.119, 5.793, 11.352], [-12.341, 5.793, 11.352], [-4.46, 1.62, 12.348], [-10.023, 6.262, 12.357], [-17.233, 6.258, 12.398], [-1.898, 0.69, 12.386], [-7.448, 5.328, 12.333], [-14.673, 5.33, 12.388], [-2.336, 3.466, 12.474], [-9.584, 3.474, 12.443], [-15.116, 8.109, 12.499], [-0.091, 2.657, 13.41], [-7.331, 2.663, 13.353], [-12.865, 7.296, 13.407], [-4.585, 4.29, 13.357], [-11.829, 4.295, 13.395], [-17.362, 8.929, 13.424], [-5.341, 1.94, 14.701], [-10.876, 6.571, 14.765], [-18.113, 6.578, 14.82], [-1.039, 0.378, 14.815], [-6.582, 5.01, 14.685], [-13.798, 5.009, 14.79], [-1.926, 4.628, 14.769], [-9.156, 4.627, 14.709], [-16.372, 4.63, 14.817], [-2.768, 2.322, 14.776], [-9.992, 2.319, 14.714], [-15.528, 6.955, 14.82], [-4.581, 4.291, 16.041], [-11.751, 4.268, 16.121], [-17.321, 8.916, 16.191], [-0.183, 2.692, 16.184], [-7.356, 2.668, 16.055], [-12.862, 7.294, 16.168], [-2.436, 3.502, 17.253], [-9.532, 3.45, 17.121], [-15.08, 8.099, 17.272], [-2.022, 0.733, 17.182], [-7.442, 5.306, 16.996], [-14.624, 5.312, 17.171], [-4.547, 1.638, 17.048], [-9.907, 6.219, 17.106], [-17.202, 6.248, 17.193], [0.366, 1.178, 18.21], [-5.197, 5.804, 18.086], [-12.206, 5.748, 18.184], [-18.772, 8.139, 18.211], [-5.973, 3.513, 18.072], [-13.053, 3.427, 18.18], [-8.02, 5.798, 19.524], [-10.414, 6.409, 19.745], [-12.918, 7.322, 19.817], [-14.557, 9.251, 19.36], [-17.019, 8.814, 19.704], [-19.682, 9.784, 19.79], [-21.561, 11.726, 19.342], [-24.11, 11.389, 19.876], [-6.514, 7.881, 19.236], [-9.064, 8.533, 19.256], [-11.997, 9.609, 19.817], [-13.736, 11.514, 19.36], [-18.019, 6.553, 19.812], [-20.789, 7.564, 19.447], [-22.399, 9.46, 19.351], [-25.174, 9.157, 20.022], [-7.02, 3.886, 21.52], [-9.371, 4.752, 21.421], [-11.8, 5.582, 21.562], [-14.221, 6.485, 21.642], [-16.518, 7.336, 21.608], [-18.916, 8.192, 21.553], [-21.289, 9.059, 21.552], [-23.611, 9.904, 21.664], [-6.202, 6.25, 21.478], [-8.576, 7.126, 21.493], [-10.963, 7.947, 21.56], [-13.38, 8.814, 21.643], [-15.68, 9.651, 21.609], [-18.071, 10.523, 21.552], [-20.437, 11.398, 21.546], [-22.765, 12.221, 21.66], [-7.742, 5.459, 23.39], [-10.135, 6.328, 23.39], [-12.528, 7.197, 23.39], [-14.921, 8.066, 23.39], [-17.314, 8.935, 23.39], [-19.706, 9.804, 23.39], [-22.099, 10.673, 23.39], [-24.492, 11.542, 23.39], [-6.901, 7.776, 23.39], [-9.294, 8.645, 23.39], [-11.686, 9.514, 23.39], [-14.079, 10.383, 23.39], [-18.155, 6.618, 23.39], [-20.548, 7.487, 23.39], [-22.941, 8.356, 23.39], [-25.334, 9.225, 23.39], [-6.966, 3.866, 25.17], [-9.359, 4.735, 25.17], [-11.752, 5.604, 25.17], [-14.145, 6.473, 25.17], [-16.538, 7.342, 25.17], [-18.931, 8.211, 25.17], [-21.324, 9.08, 25.17], [-23.716, 9.949, 25.17], [-6.125, 6.183, 25.17], [-8.518, 7.052, 25.17], [-10.911, 7.921, 25.17], [-13.304, 8.79, 25.17], [-15.696, 9.659, 25.17], [-18.089, 10.528, 25.17], [-20.482, 11.397, 25.17], [-22.875, 12.266, 25.17]]}, "structure_relaxed_by_DFT": {"cell_angstrom": [[1.683, 4.634, 0.0], [-19.984, 4.634, 0.0], [0.0, 0.0, 30.67]], "elements": ["W", "W", "W", "W", "W", "W", "Si", "Si", "Si", "W", "W", "W", "W", "W", "W", "Si", "Si", "Si", "Si", "Si", "Si", "W", "W", "W", "W", "W", "W", "W", "W", "W", "W", "W", "W", "Si", "Si", "Si", "W", "W", "W", "W", "W", "W", "Si", "Si", "Si", "Si", "Si", "Si", "W", "W", "W", "W", "W", "W", "Si", "Si", "Si", "W", "W", "W", "W", "W", "W", "Si", "Si", "Si", "Si", "Si", "Si", "W", "W", "W", "W", "W", "W", "W", "W", "W", "W", "W", "W", "Si", "Si", "Si", "W", "W", "W", "W", "W", "W", "Si", "Si", "Si", "Si", "Si", "Si", "Cu", "Cu", "Cu", "Cu", "Cu", "Cu", "Cu", "Cu", "Cu", "Cu", "Cu", "Cu", "Cu", "Cu", "Cu", "Cu", "Cu", "Cu", "Cu", "Cu", "Cu", "Cu", "Cu", "Cu", "Cu", "Cu", "Cu", "Cu", "Cu", "Cu", "Cu", "Cu", "Cu", "Cu", "Cu", "Cu", "Cu", "Cu", "Cu", "Cu", "Cu", "Cu", "Cu", "Cu", "Cu", "Cu", "Cu", "Cu", "Cu", "Cu", "Cu", "Cu", "Cu", "Cu", "Cu", "Cu", "Cu", "Cu", "Cu", "Cu", "Cu", "Cu", "Cu", "Cu"], "positions_angstrom": [[-3.563, 3.916, 5.769], [-10.785, 3.916, 5.769], [-16.325, 8.55, 5.769], [-1.138, 3.035, 5.77], [-8.361, 3.035, 5.77], [-13.9, 7.67, 5.77], [-3.191, 1.157, 5.5], [-8.73, 5.792, 5.5], [-15.953, 5.792, 5.5], [-0.924, 0.335, 6.568], [-6.464, 4.969, 6.568], [-13.686, 4.969, 6.568], [-5.456, 1.98, 6.569], [-10.995, 6.614, 6.569], [-18.218, 6.614, 6.569], [-4.51, 4.259, 7.984], [-11.732, 4.259, 7.984], [-17.272, 8.893, 7.984], [-0.186, 2.692, 7.984], [-7.409, 2.692, 7.984], [-12.948, 7.326, 7.984], [-2.771, 2.309, 7.965], [-8.311, 6.944, 7.965], [-15.533, 6.944, 7.965], [-1.925, 4.643, 7.967], [-9.147, 4.643, 7.967], [-16.37, 4.643, 7.967], [-5.428, 1.971, 9.3], [-10.968, 6.605, 9.3], [-18.19, 6.605, 9.3], [-0.952, 0.346, 9.299], [-6.492, 4.98, 9.299], [-13.714, 4.98, 9.299], [-3.19, 1.16, 10.248], [-8.729, 5.794, 10.248], [-15.952, 5.794, 10.248], [-1.062, 3.008, 10.334], [-8.284, 3.008, 10.334], [-13.824, 7.643, 10.334], [-3.636, 3.943, 10.335], [-10.859, 3.943, 10.335], [-16.398, 8.577, 10.335], [1.262, 3.476, 11.352], [-5.96, 3.476, 11.352], [-13.183, 3.476, 11.352], [0.421, 1.159, 11.352], [-5.119, 5.793, 11.352], [-12.341, 5.793, 11.352], [-4.466, 1.62, 12.346], [-10.029, 6.263, 12.352], [-17.24, 6.26, 12.388], [-1.894, 0.687, 12.382], [-7.451, 5.326, 12.323], [-14.668, 5.326, 12.379], [-2.331, 3.466, 12.473], [-9.586, 3.475, 12.439], [-15.114, 8.11, 12.492], [-0.092, 2.655, 13.406], [-7.335, 2.659, 13.336], [-12.866, 7.293, 13.398], [-4.579, 4.282, 13.341], [-11.831, 4.292, 13.38], [-17.362, 8.926, 13.41], [-5.349, 1.94, 14.685], [-10.876, 6.564, 14.754], [-18.1, 6.571, 14.797], [-1.055, 0.381, 14.795], [-6.573, 5.006, 14.654], [-13.793, 5.006, 14.779], [-1.945, 4.63, 14.761], [-9.153, 4.619, 14.69], [-16.363, 4.624, 14.796], [-2.784, 2.325, 14.764], [-9.99, 2.314, 14.695], [-15.518, 6.95, 14.795], [-4.585, 4.284, 16.044], [-11.748, 4.259, 16.102], [-17.328, 8.914, 16.142], [-0.18, 2.687, 16.133], [-7.366, 2.66, 16.019], [-12.862, 7.291, 16.16], [-2.412, 3.494, 17.208], [-9.532, 3.44, 17.086], [-15.091, 8.103, 17.217], [-2.03, 0.735, 17.157], [-7.462, 5.299, 16.942], [-14.634, 5.314, 17.154], [-4.554, 1.64, 17.028], [-9.904, 6.211, 17.092], [-17.196, 6.245, 17.161], [0.363, 1.18, 18.159], [-5.239, 5.82, 18.059], [-12.195, 5.732, 18.163], [-18.775, 8.138, 18.159], [-6.012, 3.516, 18.043], [-13.037, 3.426, 18.162], [-8.0, 5.896, 19.446], [-10.42, 6.391, 19.698], [-12.945, 7.331, 19.728], [-14.598, 9.265, 19.295], [-17.082, 8.838, 19.705], [-19.689, 9.784, 19.727], [-21.514, 11.712, 19.273], [-24.1, 11.381, 19.81], [-6.525, 7.986, 19.287], [-9.039, 8.498, 19.254], [-12.03, 9.622, 19.756], [-13.773, 11.536, 19.297], [-18.019, 6.555, 19.746], [-20.722, 7.537, 19.534], [-22.343, 9.445, 19.277], [-25.169, 9.151, 19.958], [-6.997, 3.89, 21.472], [-9.346, 4.755, 21.344], [-11.804, 5.577, 21.486], [-14.22, 6.494, 21.569], [-16.517, 7.331, 21.54], [-18.922, 8.192, 21.478], [-21.301, 9.061, 21.491], [-23.613, 9.899, 21.586], [-6.2, 6.264, 21.399], [-8.574, 7.134, 21.443], [-10.971, 7.948, 21.476], [-13.386, 8.811, 21.567], [-15.68, 9.647, 21.54], [-18.076, 10.526, 21.478], [-20.45, 11.392, 21.49], [-22.76, 12.221, 21.58], [-7.743, 5.46, 23.304], [-10.136, 6.329, 23.304], [-12.529, 7.198, 23.304], [-14.922, 8.067, 23.304], [-17.315, 8.936, 23.304], [-19.708, 9.804, 23.304], [-22.1, 10.673, 23.304], [-24.493, 11.542, 23.304], [-6.902, 7.777, 23.304], [-9.295, 8.646, 23.304], [-11.688, 9.515, 23.304], [-14.08, 10.384, 23.304], [-18.156, 6.618, 23.304], [-20.549, 7.487, 23.304], [-22.942, 8.356, 23.304], [-25.335, 9.225, 23.304], [-6.967, 3.867, 25.084], [-9.36, 4.736, 25.084], [-11.753, 5.605, 25.084], [-14.146, 6.474, 25.084], [-16.539, 7.342, 25.084], [-18.932, 8.211, 25.084], [-21.325, 9.08, 25.084], [-23.718, 9.949, 25.084], [-6.126, 6.184, 25.084], [-8.519, 7.053, 25.084], [-10.912, 7.922, 25.084], [-13.305, 8.791, 25.084], [-15.698, 9.66, 25.084], [-18.09, 10.529, 25.084], [-20.483, 11.398, 25.084], [-22.876, 12.266, 25.084]]}, "notes_on_the_results": {"warnings": ["The first layer's atoms have moved sideways against one another by 0.6 Å in rms, so that layer has turned or rearranged under the rest of the film, and the results are for that structure. In PET-MAD this placing takes 2.41 J/m² to part, against a median of 2.40 for all 16.", "Relaxed from where they part, the two sides would give 3.25 J/m². The work to part is less, since a side lies lower when it's relaxed as it was first made."]}, "run_times": ["search of a film's placings with PET-MAD (160 atoms): 269 s on 16 vCPUs (AMD EPYC).", "r²SCAN+rVV10 relaxation of a slab, 5 runs (64 to 160 atoms): 88 to 919 s each on 16 vCPUs (AMD EPYC, Intel Xeon)."]}